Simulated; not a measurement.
{"material": "Fd-3m Fe₃O₄(111) on R-3m Ti₅Al₂C₃(0001)", "family": "joints between two conductors", "design": {"substrate": "Ti5Al2C3", "film": "Fe3O4", "fit": 1}, "method": "One abrupt interface between two stoichiometric slabs in vacuum, at 0 K, with the film strained to the substrate. Indices are on the axes of each space group's standard setting. Each crystal was relaxed beforehand in r²SCAN+rVV10 in VASP. The learned potential PET-MAD ranked its faces and endings, and with D3 chose the arrangement, and but for magnetic metals and some other magnets set the film's thinning and inner displacements and each slab's far face, which DFT holds as they are. r²SCAN+rVV10 in our DFT code (PAW, 480 eV, dipole correction) relaxed up to 6 Å on each side of the interface, and the same atoms of each slab alone, for up to three pairs of endings. The values are those of the pair with the highest work of separation less the cost of its two cuts, which is the potential's less what the bare slabs gain in DFT.", "check_against_measurements": {"summary": "The works were compared with published values for 30 pairs. The 6 pairs of solid elements, whose values rest on estimated surface energies, were 0.27 J/m² off (root mean square), but the 24 of a metal on a carbide, nitride or boride, mostly measured as liquid drops and then raised by 28% (the median by which the solid metals' calculated surface energies exceed their liquids' measured surface tensions), were 1.3 J/m² too high on average, and their differences hardly beat predicting none (1.15 against 1.26 J/m²). The work functions of 41 faces, nearly all of elements, were 0.31 eV off, and 0.11 eV too low on average. Works between other compounds, and the distance, are unchecked. About a fifth of the library was added after this comparison: most of its magnets, ordered alloys and semimetals, every crystal of over 24 atoms, and those with Pr, Nd or a noble gas.", "properties": {"work of separation": {"bar": "missed, with an error in a change of 1.18 J/m², against a bar of 0.45 and 1.44 for predicting no change", "least_change_taken_as_resolved": "1.45 J/m²"}, "contact potential": {"bar": "missed, with an error in a change of 0.41 eV, against a bar of 0.30 and 0.82 for predicting no change", "least_change_taken_as_resolved": "0.45 eV"}}}, "warnings": ["r²SCAN often makes a magnetic metal's moments too large, as it may Fe₃O₄'s.", "Nothing tests how far the two crystals would react in time, or whether this interface could be grown. Other faces, endings or oxygen contents can give very different values."], "substrate": {"formula": "Ti5Al2C3", "space_group": "R-3m", "lattice_lengths_A": [3.061, 3.061, 48.44], "face": "(0001)", "cells_in_the_ending": 1, "outer_planes_before_relaxing": "Ti, C at 1.1 Å, Ti at 2.4 Å", "on_the_relaxed_bare_face": "each element's outermost atom lies at a depth of 0.0 Å for Ti, 1.0 Å for C and 7.0 Å for Al", "bare_work_function_eV": 4.83}, "film": {"formula": "Fe3O4", "space_group": "Fd-3m", "lattice_lengths_A": [8.33, 8.33, 8.33], "face": "(111)", "cells_in_the_ending": 1, "outer_planes_before_relaxing": "Fe, O₄ at 0.6 Å, Fe₃ at 1.8 Å, O₄ at 3.0 Å", "on_the_relaxed_bare_face": "each element's outermost atom lies at a depth of 0.0 Å for Fe and 0.1 Å for O", "note": "The lattice lengths are the unstrained crystal's, and the bare levels the strained film's.", "bare_work_function_eV": 5.61}, "fit": "1 cell of Fe₃O₄(111) on 4 of Ti₅Al₂C₃(0001), with [01-1] along [1-210], in 32.5 Å² and 82 atoms; the film is strained by +3.9% and +3.9% in the plane and −4.3% along its normal", "values": {"work_of_separation_J_per_m2": 4.47, "shortest_distance_across_A": 1.89, "contact_potential_eV": 0.79}, "standard_errors": {}, "definitions": {"work_of_separation_J_per_m2": "The energy to part the interface into two relaxed slabs, with the film still strained.", "shortest_distance_across_A": "The shortest distance between an atom of the substrate and one of the film.", "contact_potential_eV": "The film's work function less the substrate's, on the bare faces that join."}, "search": ["the learned potential PET-MAD, with D3's dispersion, relaxed 96 placings of 6 pairs of endings, and has a work of separation of 4.35 J/m² for this one", "Ti₅Al₂C₃ ends, before relaxing and in one cell of its face, in Ti, C at 1.1 Å, Ti at 2.4 Å", "Fe₃O₄ ends, before relaxing and in one cell of its face, in Fe, O₄ at 0.6 Å, Fe₃ at 1.8 Å, O₄ at 3.0 Å", "the potential has no spin, and was given V in place of Fe", "in the search, magnetic Fe₃O₄ kept its bulk's structure throughout"], "other_endings": ["in the same DFT with Fe₃O₄ ending in Fe, Fe at 0.6 Å, O₄ at 1.2 Å, Fe₃ at 2.4 Å, which ranks 1.43 J/m² behind: contact potential −1.21 eV and work of separation 3.26 J/m², with a bare work function of 3.62 eV for Fe₃O₄ and O–Ti nearest across (its joined cell's furthest atom, of Fe, moved 0.41 Å)", "in the same DFT with Ti₅Al₂C₃ ending in Al, Ti at 2.3 Å and Fe₃O₄ ending in Fe, Fe at 0.6 Å, O₄ at 1.2 Å, Fe₃ at 2.4 Å, which ranks 2.83 J/m² behind: contact potential −0.67 eV and work of separation 1.86 J/m², with a bare work function of 4.29 eV for Ti₅Al₂C₃, a bare work function of 3.62 eV for Fe₃O₄ and Fe–Al nearest across (its joined cell's furthest atom, of Fe, moved 0.20 Å)"], "bonding": "shortest distance across 1.89 Å (O–Ti, the film's atom first); contacts within 1.17 times their covalent radii and 0.7 Å of both atoms' shortest: O–Ti 12.3 per nm² at 1.89–1.95 Å, Fe–Ti 9.2 per nm² at 2.61–2.62 Å", "magnetism": ["bulk Fe₃O₄ is ferrimagnetic, with 3.8 µB on Fe (opposed) and 3.8 µB on Fe and 4.0 µB for each formula unit, which came lowest from 7 collinear starts in VASP's r²SCAN before it was relaxed, by 116 meV for each magnetic atom; longer and non-collinear orders weren't tried, and the real crystal's may differ", "in our DFT code's spheres, which differ from VASP's, its magnetic atoms nearest the interface have 2.7 µB on Fe, against 3.1 µB on Fe at the bare face; inside the slab they have 3.5 to 3.6 µB on Fe", "with spins started as in the bulk, the joined cell has 27.2 µB, and its parts 28.0"], "moments_of_the_structures_atoms_bohr_magnetons": [0.0, 0.0, 0.0, 0.0, 0.0, -0.0, 0.0, 0.0, -0.01, 0.05, 0.0, 0.0, 0.0, -0.0, 0.0, -0.0, 0.0, 0.0, -0.01, 0.15, 0.0, 0.0, 0.0, -0.0, 0.0, -0.0, 0.0, 0.01, -0.01, 0.15, 0.0, 0.0, 0.0, -0.0, 0.0, 0.01, 0.0, 0.0, -0.02, 0.16, 3.2, -3.27, 0.1, 0.1, 0.1, 0.42, 3.73, 3.73, 3.73, 0.02, 0.09, 0.09, 0.09, -3.47, 3.63, -3.47, 0.07, 0.07, 0.07, 0.04, 3.62, 3.62, 3.62, 0.04, 0.07, 0.07, 0.07, -3.56, 3.5, -3.52, 0.02, 0.06, 0.03, 0.06, 3.59, 3.67, 3.59, 0.16, 0.06, 0.07, 0.06, -2.71], "structure": {"cell_A": [[6.122, 0.0, 0.0], [-3.061, 5.302, 0.0], [0.0, 0.0, 43.2]], "symbols": "Al Ti C Ti Al Ti C Ti C Ti Al Ti C Ti Al Ti C Ti C Ti Al Ti C Ti Al Ti C Ti C Ti Al Ti C Ti Al Ti C Ti C Ti Fe Fe O O O O Fe Fe Fe O O O O Fe Fe Fe O O O O Fe Fe Fe O O O O Fe Fe Fe O O O O Fe Fe Fe O O O O Fe", "substrate_atoms": 40, "positions_from_the_learned_potential_A": [[1.54, 0.88, 7.4], [-3.06, 5.3, 9.63], [0.0, 1.77, 10.79], [1.53, 0.88, 11.93], [0.0, 0.0, 14.18], [1.53, 0.88, 16.47], [-0.0, 1.77, 17.54], [3.06, 5.29, 18.83], [1.49, 0.91, 20.1], [0.0, 1.77, 21.24], [0.01, 3.53, 7.4], [-1.53, 2.65, 9.63], [-1.53, 4.42, 10.79], [0.0, 3.53, 11.93], [-1.53, 2.65, 14.18], [-0.0, 3.53, 16.47], [-1.53, 4.42, 17.54], [4.58, 2.66, 18.83], [-0.0, 3.48, 20.1], [-1.44, 4.47, 21.14], [4.6, 0.88, 7.4], [0.0, 5.3, 9.63], [3.06, 1.77, 10.79], [4.59, 0.88, 11.93], [3.06, 0.0, 14.18], [4.59, 0.88, 16.47], [3.06, 1.77, 17.54], [-0.0, 5.3, 18.8], [4.64, 0.91, 20.1], [3.06, 1.66, 21.14], [3.07, 3.53, 7.4], [1.53, 2.65, 9.63], [1.53, 4.42, 10.79], [3.06, 3.53, 11.93], [1.53, 2.65, 14.18], [3.06, 3.53, 16.47], [1.53, 4.42, 17.54], [1.54, 2.66, 18.83], [3.06, 3.54, 20.28], [1.44, 4.47, 21.14], [3.06, 0.0, 35.8], [0.0, 1.77, 35.23], [0.0, 3.6, 34.63], [1.59, 0.85, 34.63], [4.53, 0.85, 34.63], [3.06, 3.54, 34.58], [3.06, 1.77, 33.5], [1.53, 4.42, 33.5], [-1.53, 4.42, 33.5], [3.06, 0.0, 32.41], [3.06, 5.24, 32.37], [4.53, 2.69, 32.37], [1.59, 2.69, 32.37], [0.0, 1.77, 31.77], [3.06, 3.54, 31.2], [3.06, 0.0, 30.62], [3.06, 1.83, 30.03], [1.59, 4.39, 30.03], [-1.59, 4.39, 30.03], [0.0, 1.77, 29.98], [0.0, 0.0, 28.9], [-1.53, 2.65, 28.9], [1.53, 2.65, 28.9], [3.06, 3.54, 27.81], [0.0, 3.47, 27.77], [1.47, 0.92, 27.77], [4.65, 0.92, 27.77], [3.06, 0.0, 27.17], [0.0, 1.77, 26.6], [3.06, 3.54, 26.02], [0.0, 0.07, 25.43], [-1.47, 2.62, 25.43], [1.47, 2.62, 25.43], [3.06, 0.0, 25.38], [0.0, 3.54, 24.3], [1.53, 0.88, 24.3], [4.59, 0.88, 24.3], [0.0, 1.77, 23.21], [3.06, 1.7, 23.17], [1.47, 4.45, 23.17], [-1.47, 4.45, 23.17], [3.06, 3.54, 22.57]], "relaxed_positions_A": [[1.54, 0.88, 7.4], [-3.06, 5.3, 9.63], [0.0, 1.77, 10.79], [1.53, 0.88, 11.93], [0.0, 0.0, 14.18], [1.53, 0.88, 16.47], [0.0, 1.77, 17.55], [3.06, 5.3, 18.81], [1.53, 0.89, 20.16], [0.0, 1.76, 21.21], [0.01, 3.53, 7.4], [-1.53, 2.65, 9.63], [-1.53, 4.42, 10.79], [0.0, 3.53, 11.93], [-1.53, 2.65, 14.18], [0.0, 3.53, 16.47], [-1.53, 4.42, 17.55], [4.59, 2.65, 18.82], [0.0, 3.53, 20.16], [-1.56, 4.4, 21.18], [4.6, 0.88, 7.4], [0.0, 5.3, 9.63], [3.06, 1.77, 10.79], [4.59, 0.88, 11.93], [3.06, 0.0, 14.18], [4.59, 0.88, 16.47], [3.06, 1.76, 17.55], [0.0, 5.3, 18.83], [4.6, 0.89, 20.16], [3.06, 1.8, 21.18], [3.07, 3.53, 7.4], [1.53, 2.65, 9.63], [1.53, 4.42, 10.79], [3.06, 3.53, 11.93], [1.53, 2.65, 14.18], [3.06, 3.53, 16.47], [1.53, 4.42, 17.55], [1.53, 2.65, 18.81], [3.06, 3.54, 20.07], [1.56, 4.4, 21.19], [3.11, -0.03, 35.8], [0.05, 1.74, 35.22], [0.05, 3.57, 34.63], [1.64, 0.82, 34.63], [4.59, 0.82, 34.63], [3.11, 3.5, 34.58], [3.11, 1.74, 33.5], [1.58, 4.39, 33.5], [-1.48, 4.39, 33.5], [3.11, -0.03, 32.41], [3.11, 5.2, 32.37], [4.59, 2.65, 32.37], [1.64, 2.65, 32.37], [0.05, 1.74, 31.77], [3.11, 3.5, 31.2], [3.11, -0.03, 30.62], [3.11, 1.8, 30.02], [1.64, 4.35, 30.02], [-1.54, 4.35, 30.02], [0.05, 1.74, 29.98], [0.05, -0.03, 28.9], [-1.48, 2.62, 28.9], [1.58, 2.62, 28.9], [3.11, 3.5, 27.81], [0.05, 3.44, 27.77], [1.53, 0.89, 27.77], [4.7, 0.89, 27.77], [3.11, -0.03, 27.25], [0.06, 1.73, 26.67], [3.1, 3.51, 25.95], [0.05, 0.02, 25.37], [-1.44, 2.6, 25.34], [1.54, 2.59, 25.37], [3.09, -0.02, 25.38], [0.0, 3.54, 24.27], [1.56, 0.86, 24.28], [4.59, 0.88, 24.27], [0.03, 1.75, 23.11], [3.04, 1.64, 23.1], [1.4, 4.49, 23.13], [-1.43, 4.5, 23.1], [3.06, 3.54, 23.14]], "largest_force_eV_per_A": 0.042}, "run_times": ["structure search with the learned potential PET-MAD and D3 (82 atoms): 168 s on 16 vCPUs (AMD EPYC).", "r²SCAN+rVV10 relaxation of a slab in our DFT code, 7 runs (40 to 82 atoms): 47 to 3,808 s each on 16 vCPUs (Intel Xeon).", "r²SCAN+rVV10 single point of a slab in our DFT code, 7 runs (40 to 82 atoms): 34 to 917 s each on 16 vCPUs (AMD EPYC, Intel Xeon)."]}